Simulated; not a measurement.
{"formula": "Tl2Pa3Se8", "space_group": "C2/m", "property": "Bader charges", "method": {"name": "r²SCAN+rVV10, with Bader's analysis of the density", "program": "our DFT code", "known_error": "In our tests on over 100 crystals, our DFT code's and VASP's mean charges of an element differed by 0.01 e in the median, and by about 0.3 e at most, in perchlorates, where our DFT code's match a calculation with all the electrons."}, "notes": ["Sites are numbered by element in the order of the structure's list, and are given only where an element's atoms differ by 0.05 e or more.", "A Bader charge is not an oxidation state: in a salt it's usually smaller, and in an alloy it also counts how the atoms share the space.", "Our own script averages the atoms' charges, and gives any maximum of the density on a bond between two like atoms of a non-metal or metalloid to those atoms.", "The values leave out spin–orbit coupling.", "The remaining notes are on the crystal's structure and ground state.", "Few compounds of Pa have been made, so a missing competing phase is likelier than usual.", "A partly filled 5f shell has several states in r²SCAN, and a calculation can end in one that is up to 0.1 eV per atom above the lowest, with another gap and another ranking of the magnetic orders.", "r²SCAN puts the filled 5f levels of protactinium too high and the empty ones too low, so the real gap may be much wider than r²SCAN's.", "The ground state's two gaps alone don't show whether spin–orbit coupling has inverted the bands.", "r²SCAN+rVV10 can choose the wrong magnetic order, or give one to a crystal that really has none."], "caution": "The crystal's structure or ground state is in some doubt; see the notes after the results.", "values": {"mean_charges_e": {"Tl": 0.63, "Pa": 2.14, "Se": -0.96}, "charges_of_unlike_sites_e": {"Se1": -1.01, "Se2": -0.95, "Se3": -0.94}, "mean_basin_volumes_Å3": {"Tl": 33.0, "Pa": 20.6, "Se": 37.5}}, "structure": {"cell": {"a": 15.334, "b": 8.303, "c": 7.247, "beta": 108.57}, "sites": [["Tl", "4i", 0.2663, 0, 0.8371], ["Pa", "2a", 0, 0, 0], ["Pa", "4h", 0, 0.2574, 0.5], ["Se", "4i", 0.1047, 0, 0.3976], ["Se", "4i", 0.3855, 0, 0.5406], ["Se", "8j", 0.1031, 0.2315, 0.8935]], "relaxed_in": "r²SCAN+rVV10", "starting_structure": "a calculated one from the Alexandria database"}, "ground_state": {"method": "r²SCAN+rVV10", "program": "our DFT code", "energy_above_hull_meV_per_atom": 72, "magnetic_order": "ferromagnetic", "kind_of_order_is_decided_in_this_method": false}, "notes_on_the_results": {"notes": ["The basins leave out 2% of the cell, where the density is under 0.001 electrons per bohr³.", "The remaining notes are on the crystal's structure and ground state.", "The ground state's moments on protactinium are the spins alone, without the orbital moments that spin–orbit coupling brings. The real moments on protactinium, and their order, may be quite different, or they may vanish.", "The magnetic order is undecided, since the lowest states are too close to rank with confidence."]}, "run_times": {"this_property": ["Our DFT code, r²SCAN+rVV10 single point with Bader charges (13 atoms, 240 k-points, spin-polarised): 2.6 min on 16 vCPUs (Intel Xeon)."]}}